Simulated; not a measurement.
{"formula": "YMgIn", "space_group": "P6_3/mmc", "property": "plasma frequency and Fermi velocity", "method": {"name": "r²SCAN", "program": "The DFT code and BoltzTraP2 26.3.1", "known_error": "In our tests on 28 metals, its plasma frequencies missed the measured ones by 13% in the median and were mostly too high, most of all in the magnets Fe and FeSn, at 1.7 and 2.6 times the measured."}, "notes": ["BoltzTraP2 interpolated the bands from 126 irreducible k-points. The sums over the Fermi surface are at 300 K, without spin–orbit coupling. The plasma frequency is Drude's, unscreened. All electrons are taken to have one mean free path λ, which isn't calculated. Correlations that make electrons heavier are left out."], "structure": {"cell": {"a": 5.214, "c": 6.365}, "sites": [["Y", "2c", "1/3", "2/3", 0.25], ["Mg", "2a", 0, 0, 0], ["In", "2d", "1/3", "2/3", 0.75]], "relaxed_in": "r²SCAN", "starting_structure": "a calculated one from the Open Quantum Materials Database"}, "values": {"plasma_frequency_eV": 3.1, "rms_fermi_velocity_1e5_m_per_s": 7.14, "resistivity_times_mean_free_path_1e-16_ohm_m2": 38.5, "lowest_plasma_frequency_eV": 2.81, "highest_plasma_frequency_eV": 3.62, "resistivity_times_mean_free_path_along_best_axis_1e-16_ohm_m2": 29.2, "resistivity_times_mean_free_path_along_worst_axis_1e-16_ohm_m2": 45.7}, "ground_state": {"method": "r²SCAN", "program": "dft", "energy_above_hull_meV_per_atom": 63, "magnetic_order": "none"}, "notes_on_the_results": {"notes": ["The plasma frequency is 2.81 eV in the ab plane and 3.62 along c, with a root mean square of 3.10. On their own k-mesh, these sums have 0.18 states per eV and atom at the Fermi level.", "The resistivity times λ is 45.7 × 10⁻¹⁶ Ω m² in the ab plane and 29.2 along c, with a harmonic mean of 38.5.", "The remaining notes are on the crystal's structure and ground state.", "The crystal's relaxation began in space group Pnma with 12 atoms in the primitive cell, and ended within 0.03 Å of the higher symmetry of space group P6_3/mmc.", "The crystal lies 63 meV per atom above another structure of this formula, one from the Materials Project in space group P-62m."]}, "run_times": {"this_property": ["r²SCAN single point with band energies, 2 runs (6 atoms, 384 k-points): 7 s (bands at 60 k-points) and 8 s (bands at 126 k-points) on 4 vCPUs (AMD EPYC).", "r²SCAN single point with band energies (6 atoms, 384 k-points, bands at 320 k-points): 5 s on 16 vCPUs (AMD EPYC).", "BoltzTraP2, band interpolation and Boltzmann transport, 2 runs (6 atoms, 3 bands): 5 s (60 irreducible k-points) and 5 s (126 irreducible k-points) on 4 vCPUs (AMD EPYC).", "Together these used 3.0 vCPU-minutes."]}}